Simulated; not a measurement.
{"formula": "Li2PtH6", "space_group": "Fm-3m", "property": "point defect", "of": {"defect": "Na on Li's site"}, "method": {"name": "r²SCAN supercell at one k-point, searched from several starting structures in PBEsol, corrected for its size, and set against HSE06's band edges", "program": "VASP 6.6.1, with our DFT code for the band edges and the permittivity, and pydefect 0.10.1 for the correction"}, "notes": ["The band edges are HSE06's, by our DFT code, 3.9 eV apart. Aligned by the mean electrostatic potential, HSE06's valence-band top lies 0.37 eV below r²SCAN's, and its conduction-band bottom 0.23 eV above r²SCAN's, whose gap is 3.30 eV with the supercell's settings. These values leave out spin–orbit coupling, which narrows the ground state's gap by 0.06 eV. Unless it is said below, a deep level stays put while those edges move, so its depth changes by that edge's shift.", "An electron that might trap itself beside it wasn't sought. Only the nearest neighbours are listed, so longer bonds may be left out.", "The remaining notes are on the crystal's structure and ground state.", "The gap in r²SCAN is typically 20 to 30% too narrow, by our tests."], "caution": "Some of these results are doubtful; see the notes after them.", "structure": {"cell": {"a": 6.692}, "sites": [["Li", "8c", 0.25, 0.25, 0.25], ["Pt", "4a", 0, 0, 0], ["H", "24e", 0.2436, 0, 0]], "relaxed_in": "r²SCAN", "starting_structure": "a calculated one from the Materials Project"}, "values": {"stable_charges": null, "transition_levels": null, "formation_energy_with_fermi_level_at_valence_band_top_eV": null, "formation_energy_with_fermi_level_in_mid_gap_eV": null}, "ground_state": {"method": "r²SCAN", "program": "our DFT code", "energy_above_hull_meV_per_atom": 0, "magnetic_order": "none"}, "notes_on_the_results": {"notes": ["Charges from +2 to −2 were calculated, in a supercell of 72 atoms whose images lie 9.5 Å apart. There, at one mean-value k-point, away from Γ, VASP relaxed 16 defect structures with PBEsol, and then, with r²SCAN, the best at each charge that the defect held. A relaxation stops, often at its first step in the second functional, once it is predicted to gain under 4 meV more in the first or 8 meV in the second, and that gain is counted. One that runs out of steps may have up to 50 meV left. The size correction (after Kumagai and Oba) uses a static permittivity of 12.3.", "The defect's levels aren't settled, since at a charge of +2 the whole cell rearranged. Started from the same rearrangement, the perfect supercell gains nothing that matters in PBEsol, so the rearrangement is the defect's own, and reaches too far for this cell.", "The study goes on without counting those runs of the defect, so none of the numbers below is settled. That leaves no calculated state at a charge of +2, though one there may be stable. It may lie far lower, so any formation energy below may be far too high, and any charge beyond those that were calculated is a guess. As the Fermi level rises through the gap, the defect's charge goes from +1 to 0. (+1/0) lies 0.77 eV above the valence-band top and 3.13 eV below the conduction-band bottom: its hole traps itself on a single Pt (one with 6 H neighbours). That comes from the closed shell's own orbital, counted from the band edge, which avoids the self-interaction that spreads such a carrier. This level moves with that edge, so HSE06's shift is no part of its depth. This study doesn't try the perfect crystal, which may trap a hole as deeply by itself.", "At a charge of 0, it has 12 H at 2.43 to 2.45 Å and 2 Pt at 2.95 Å, where Li had 12 H at 2.37 Å and 2 Pt at 2.90 Å. At a charge of +1 the defect has the trapped hole. 57% of its orbital is on one Pt, with 13% in all on two H nearby. The Pt's 6 bonds to H, of 1.63 Å, shorten by 0.01 Å. The Pt moves 0.20 Å relative to those neighbours.", "Formation energy, not settled: 0.18 eV with the Fermi level in mid-gap (−0.59 eV at the valence-band top and 0.18 eV at the conduction-band bottom), with chemical potentials, counted from the elements at 0 K, of −0.80 eV for Na and −0.74 eV for Li, in equilibrium with solid Li₂PtH₄ from our own calculations and solid Na₂PtH₆ from the Materials Project. By these energies the crystal can't form from H₂ at 1000 K and 1 bar (−0.71 eV for H), so the growth that needs the least of that gas is taken, whether or not it is the best. Where the energy is below zero, the defect would form until it had moved the Fermi level.", "At a charge of +1 the defect can capture an electron from the conduction-band bottom, which frees 3.13 eV. Its luminescence isn't settled, since its levels aren't, so these numbers are only for information. The atoms then move, by 2.5 amu^½ Å in mass-weighted distance, and give 1.69 eV to phonons, so the emission peaks at 1.44 eV. Of that relaxation, 0.40 eV is the correction for the cell's size, mostly for the ions' polarisation beyond it. The motion and its forces are only those within the cell. By the forces that set off that motion, the phonons' mean energy is 74 meV, and so the Huang–Rhys factor is 23. That makes the band 0.83 eV wide at half its height in the cold, and 0.88 eV at 300 K. The two states' parabolas cross 0.31 eV up, which is the classical barrier to capture without light. Any error in HSE06's gap passes into these energies.", "At a charge of +2 at least one starting structure didn't settle, or rearranged the whole cell, and is left out.", "These further numbers aren't settled. A state at a charge of +2 isn't counted, since the whole cell rearranged. If it is counted, then by r²SCAN's own states, at +2, 0 and −2, without the trapped one, (+2/0) lies 1.38 eV above the valence-band top."], "on_the_method": {"known_error": "This sort of defect wasn't checked systematically, but donors' levels deeper than 0.1 eV were 0.4 eV from measured ones on average, and anion vacancies' 0.6 eV; formation energies were 0.5 eV off for Schottky and Frenkel pairs, nearly all in halides, and a like calculation of neutral oxygen vacancies was 0.8 eV off."}}, "run_times": {"this_property": ["Our DFT code, HSE06 single point with band energies (9 atoms, 4×4×4 k-mesh, bands at 2 k-points): 4 s on 16 vCPUs (Intel Xeon).", "Our DFT code, r²SCAN single point with band energies (9 atoms, 6×6×6 k-mesh, bands at 4 k-points): 3 s on 4 vCPUs (AMD EPYC).", "Our DFT code, r²SCAN DFPT Γ-point phonons, permittivity and Born charges with their ground state (9 atoms, 5×5×5 k-mesh, 6×6×6 k-mesh for the field's response in a reduced basis, 10×10×10 k-mesh for the sum of the electric susceptibility): 71 s on 4 vCPUs (Intel Xeon).", "pydefect, finite-size charge corrections, 17 runs: 2 to 3 s each on 4 vCPUs (AMD EPYC), summing to 42 s.", "Its runs, timed or not, include those on the perfect crystal, and any on an element, but not those behind its hull of competing phases."]}}